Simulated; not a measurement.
{"formula": "Ca4Pt3Au", "space_group": "P4/mmm", "property": "relaxed structure and formation energy", "method": {"name": "r²SCAN", "program": "our DFT code", "known_error": "On alloys and other crystals with few anions or none in our tests, it missed measured formation enthalpies by 0.05 eV per atom and volumes by 1.5% on average. Its competing phases and elements may have used any of our builds. Put on one zero, their energies agreed within 0.13 meV per atom in nine of ten, but about one magnetic run in fifty ended in another state."}, "notes": ["A learned potential took the relaxation's first steps, and DFT finished it. No distortion of lower symmetry was looked for, except any that an order of spins or orbitals brings, so the crystal may be unstable against one.", "The values with spin–orbit coupling rest on a further run, with no atom moved. All the others leave it out. In our tests on six compounds, our DFT code and VASP differed by 0.01 eV per atom on average in the coupling's effect on the formation energy.", "The hull is built from a list of measured and predicted phases of these elements, in the same method. Most of those were relaxed by a learned potential and then loosely by DFT, which in a few left the potential's cell as it was.", "In our tests the cohesive energies of 22 transition metals missed by 0.4 eV per atom on average, and a compound carries its elements' errors in proportion.", "The states at the Fermi level are averaged over about 0.1 eV.", "A label such as Pt1 counts that element's sites, in the structure's order.", "The formation energy is relative to fcc Ca, fcc Pt and fcc Au.", "Our list of phases has no other structure of this formula, so none was compared."], "structure": {"cell": {"a": 4.955, "c": 7.005}, "sites": [["Ca", "4i", 0, 0.5, 0.2422], ["Pt", "1a", 0, 0, 0], ["Pt", "1b", 0, 0, 0.5], ["Pt", "1c", 0.5, 0.5, 0], ["Au", "1d", 0.5, 0.5, 0.5]], "relaxed_in": "r²SCAN", "before_relaxation": {"source": "a calculated one from the Alexandria database", "space_group": "P4/mmm", "cell": {"a": 4.99, "c": 7.074}, "sites": [["Ca", "4i", 0, 0.5, 0.2417], ["Pt", "1a", 0, 0, 0], ["Pt", "1b", 0, 0, 0.5], ["Pt", "1c", 0.5, 0.5, 0], ["Au", "1d", 0.5, 0.5, 0.5]]}}, "values": {"formation_energy_eV_per_atom": -0.918, "energy_above_hull_meV_per_atom": 33, "cohesive_energy_eV_per_atom": 4.52, "band_gap_eV": 0.0, "states_at_fermi_level_per_eV_per_atom": 0.21, "unenhanced_sommerfeld_coefficient_mJ_per_K2_per_mol_of_atoms": 0.5, "density_g_per_cm3": 9.1, "volume_Å3_per_atom": 21.5, "magnetic_order": "none", "formation_energy_with_spin_orbit_eV_per_atom": -0.863, "band_gap_with_spin_orbit_eV": 0.0, "states_at_fermi_level_with_spin_orbit_per_eV_per_atom": 0.25, "dimensions_of_bonding": 3, "is_polar": false, "nearest_neighbours_Å": {"Ca–Pt": 3.0, "Ca–Au": 3.07}, "neighbours": {"Ca": "6 Pt (4 at 3.00 and 2 at 3.07 Å), 2 Au at 3.07 Å and 5 Ca (1 at 3.39 and 4 at 3.50 Å)", "Pt1": "8 Ca at 3.00 Å and 6 Pt at 3.50 Å", "Pt2": "8 Ca at 3.07 Å, 2 Pt at 3.50 Å and 4 Au at 3.50 Å", "Pt3": "8 Ca at 3.00 Å, 2 Au at 3.50 Å and 4 Pt at 3.50 Å", "Au": "8 Ca at 3.07 Å and 6 Pt at 3.50 Å"}, "lowest_mixture_of_other_formulas": [{"formula": "CaPt", "space_group": "P6_3/mmc", "share_of_atoms": 0.5, "formation_energy_eV_per_atom": -0.971, "structure_is_by_analogy": true}, {"formula": "Ca2PtAu", "space_group": "P2_1/m", "share_of_atoms": 0.5, "formation_energy_eV_per_atom": -0.933, "structure_is_from": "Alexandria"}], "energy_above_that_mixture_meV_per_atom": 33}, "notes_on_the_results": {"notes": ["The relaxed crystal is itself among the listed phases, one from Alexandria.", "No lower state came from starting with parallel spins."]}, "run_times": {"relaxation_and_ground_state": ["The learned potential PET-MAD, first guess at the structure, which DFT may not use (8 atoms): 12 s on 4 vCPUs (AMD EPYC).", "Our DFT code, r²SCAN single point, 5 runs (8 atoms): from 8 s (245 k-points, light settings) to 16 s (490 k-points) on 4 vCPUs (AMD EPYC), summing to 63 s.", "Our DFT code, r²SCAN relaxation (8 atoms, 216 k-points, 5 steps): 19 s on 4 vCPUs (AMD EPYC).", "Our DFT code, r²SCAN relaxation (8 atoms, 490 k-points, 4 steps): 8 s on 16 vCPUs (AMD EPYC).", "Our DFT code, r²SCAN single point with band energies (8 atoms, 256 k-points, bands at 144 k-points): 8 s on 16 vCPUs (AMD EPYC).", "Our DFT code, r²SCAN single point with density of states (8 atoms, 108 k-points, 864-point k-mesh for the density of states): 18 s on 4 vCPUs (AMD EPYC).", "Our DFT code, r²SCAN+SOC single point with density of states (8 atoms, 108 k-points, 864-point k-mesh for the density of states): 21 s on 16 vCPUs (AMD EPYC).", "Together these used 17 vCPU-minutes."]}}